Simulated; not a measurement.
{"formula": "Fe3Ge2O8", "space_group": "P2_1/c", "property": "band gap", "method": {"name": "HSE06, without phonons or spin–orbit coupling", "program": "dft", "known_error": "In our tests on 44 magnetic insulators of 3d metals, HSE06 missed the measured gap, mostly an edge of absorption, by 0.7 eV on average, and was usually too wide."}, "notes": ["Those differ slightly, which adds to the error of any difference between the runs, and can by itself fail a check.", "The least direct gap is taken within one spin.", "HSE06's band edges were sought on its k-mesh, at points where the ground state's bands lie at or near their edges, and where its own levels pointed to a narrower gap. So a place that symmetry doesn't fix is usually taken from those bands, and is only rough.", "Coordinates of k are in the reciprocal axes of the conventional cell.", "The remaining notes are on the crystal's structure and ground state.", "r²SCAN+U can choose the wrong magnetic order, or give one to a crystal that really has none."], "values": {"band_gap_eV": 1.77, "gap_type": "between opposite spins", "valence_top_at": "zone-boundary point k = (0, 0.5, 0)", "conduction_bottom_at": "zone-boundary point k = (0.5, 0, 0)", "least_direct_gap_eV": 1.91, "least_direct_gap_at": "near k = (0, 0.3, 0)", "sizes_of_the_largest_moments_within_atomic_spheres_μB": {"Fe": 4.03, "O": 0.11}}, "structure": {"cell": {"a": 8.548, "b": 8.336, "c": 9.215, "beta": 117.65}, "sites": [["Fe", "4e", 0.07, 0.143, 0.1052], ["Fe", "4e", 0.1959, 0.6161, 0.8721], ["Fe", "4e", 0.3447, 0.6151, 0.6405], ["Ge", "4e", 0.2176, 0.5204, 0.2323], ["Ge", "4e", 0.3698, 0.2496, 0.4865], ["O", "4e", 0.0492, 0.1214, 0.6331], ["O", "4e", 0.0871, 0.5985, 0.6275], ["O", "4e", 0.1701, 0.6385, 0.3671], ["O", "4e", 0.2027, 0.1195, 0.3589], ["O", "4e", 0.2915, 0.6291, 0.1153], ["O", "4e", 0.297, 0.1315, 0.0993], ["O", "4e", 0.405, 0.1066, 0.8585], ["O", "4e", 0.4345, 0.6532, 0.8869]], "relaxed_in": "r²SCAN+U (U = 2.5 eV on Fe)", "starting_structure": "a measured one from the Crystallography Open Database"}, "ground_state": {"method": "r²SCAN+U", "program": "dft", "energy_above_hull_meV_per_atom": 14, "band_gap_eV": 1.28, "magnetic_order": "ferrimagnetic"}, "notes_on_the_results": {"notes": ["The valence top is in the minority spin, and the conduction bottom in the other."]}, "run_times": {"this_property": ["HSE06 single point with band energies (52 atoms, 12 k-points, bands at 8 k-points, spin-polarised): 2.7 min on 32 vCPUs (AMD EPYC).", "PBEsol+U single point, 2 runs (52 atoms, 6 k-points, spin-polarised): 39 to 46 s each on 4 vCPUs (AMD EPYC).", "PBEsol+U search for the lowest filling of the orbitals (52 atoms, 6 k-points, spin-polarised, light settings): 81 s on 16 vCPUs (AMD EPYC).", "HSE06 single point with band energies (52 atoms, 12 k-points, bands at 8 k-points, spin-polarised): 19 min on 32 vCPUs (AMD EPYC).", "Together these used 12 vCPU-hours."]}}